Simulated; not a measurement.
{"material": "amorphous Ta₄₂Hf₃₇Si₂₁ oxide", "family": "amorphous high-κ oxides", "design": {"base": "Ta", "second": "Hf", "second_percent": 37, "third": "Si", "third_percent": 21, "fourth": null, "fourth_percent": 0, "nitrogen": 0}, "nominal_atomic_percent": {"Hf": 11.53, "O": 68.85, "Si": 6.54, "Ta": 13.08}, "method": "One cell of this glass, which learned potentials quenched from the melt and DFT then relaxed. One cell's values scatter about the glass's. Springs kept the hot anions from pairing. So fast a quench leaves more disorder than a real glass has, and the composition may really crystallise or unmix. VASP then calculated the cells in r²SCAN+rVV10 at one k-point, without spin. A cell counts as relaxed if no force is over 0.15 eV/Å. A learned potential proposes how the ions follow a strain or a field, and directions in which it slides are pinned. That can leave one cell's modulus a fifth too high. The moduli are Voigt's averages, an upper bound. Neighbours are counted within 1.32 times the cation's usual distance to its three nearest anions, and their means are over the cations. The mean bond length averages each kind of bond's median. The formation energy is from the elements' crystals and molecules, whose runs had their own cutoff and k-meshes, with no correction. The electrons' responses are plain r²SCAN's. The spectrum is of independent electrons on a finer mesh, with the empty bands raised by HSE06's shift. Tauc's line is fitted where α is 30,000 to 200,000 per cm, and no gap is given where it ends well below the cells' lowest transitions. The index is at 633 nm, from ε∞ in a finite field, with that spectrum's dispersion.", "check_against_measurements": {"summary": "Against measurements on dense films and bulk glasses of oxides and oxynitrides, this method's mean error, and its root-mean-square error in a change, were: density 1% low and 5% (45 cases); Young's modulus 18% low and 21% (29 cases); index 1% high and 3% (34 cases); dielectric constant κ 3% low and 37% (76 cases); Tauc gap 13% low and 23% (31 cases, and 1 with no value). Over amorphous materials of all sorts, they were 1% high and 2% for 50 bond lengths, and 1% high and 13% for 53 coordination numbers. No formation energy or thermal conductivity was compared.", "properties": {"density": {"bar": "met", "least_change_taken_as_resolved": "12%"}, "Young's modulus": {"bar": "missed, with an error in a change of 21% (23% among films), against a bar of 11% and 64% for predicting no change", "least_change_taken_as_resolved": "26%"}, "refractive index": {"bar": "missed, with an error in a change of 4.1% among films, against a bar of 3.5% and 19% for predicting no change", "least_change_taken_as_resolved": "7%"}, "dielectric constant κ": {"bar": "missed, with an error in a change of 37% (45% among films), against a bar of 15% and 90% for predicting no change", "least_change_taken_as_resolved": "57%"}, "Tauc gap": {"bar": "missed, with an error in a change of 23%, against a bar of 9% and 39% for predicting no change", "least_change_taken_as_resolved": "26%"}, "mean bond length": {"bar": "missed, with an error in a change of 2.7% among films, against a bar of 2% and 22% for predicting no change", "least_change_taken_as_resolved": "4%"}, "mean coordination number": {"bar": "missed, with an error in a change of 13% (15% among films), against a bar of 10% and 69% for predicting no change", "least_change_taken_as_resolved": "17%"}}}, "atoms_in_the_cell": {"Hf": 11, "O": 66, "Si": 7, "Ta": 12}, "density_g_per_cm3": 7.228, "youngs_modulus_gpa": 102.323, "mean_coordination": 5.567, "mean_bond_length_angstrom": 1.96, "formation_energy_ev_per_atom": -3.241, "static_dielectric_constant": 12.762, "refractive_index": 1.979, "tauc_gap_ev": 5.187, "bulk_modulus_gpa": 97.428, "shear_modulus_gpa": 38.614, "electronic_dielectric_constant": 3.796, "hse06_gap_between_levels_at_gamma_ev": 4.875, "failures": [], "structure_from_the_learned_potential": {"cubic_cell_side_angstrom": 10.748, "positions_angstrom": {"Hf": [[10.443, 1.574, 8.54], [2.375, 4.618, 5.638], [9.761, 3.377, 5.524], [3.073, 0.204, 3.159], [10.101, 8.545, 7.946], [3.962, 2.982, 1.838], [5.729, 0.162, 0.473], [0.214, 6.778, 10.727], [3.258, 4.76, 9.247], [1.43, 7.72, 3.345], [10.65, 0.172, 4.952]], "O": [[7.786, 4.076, 5.469], [4.672, 7.602, 5.18], [6.47, 7.172, 10.688], [4.389, 6.218, 8.211], [5.451, 2.243, 0.19], [5.747, 8.79, 8.203], [10.539, 1.532, 6.484], [4.868, 1.241, 6.313], [0.738, 8.755, 9.646], [9.682, 1.84, 4.158], [2.056, 10.377, 1.202], [7.258, 9.592, 10.457], [0.965, 3.084, 8.79], [7.885, 2.857, 2.255], [2.618, 2.771, 6.479], [1.912, 6.177, 4.398], [0.625, 9.511, 6.586], [4.305, 3.116, 8.571], [4.683, 6.899, 2.411], [1.329, 7.541, 1.408], [6.872, 10.381, 6.45], [9.186, 10.481, 8.217], [0.029, 8.898, 4.221], [10.575, 5.387, 1.593], [6.355, 0.671, 9.134], [6.484, 6.542, 6.582], [6.805, 4.094, 8.109], [6.864, 1.432, 4.513], [7.031, 8.2, 3.798], [9.434, 3.499, 7.684], [2.607, 4.52, 2.268], [0.236, 4.808, 6.255], [8.743, 10.294, 4.404], [2.503, 0.232, 5.653], [3.643, 1.947, 4.126], [0.555, 0.663, 10.272], [4.019, 5.8, 0.042], [1.411, 5.379, 9.918], [7.178, 4.254, 0.165], [8.215, 8.164, 8.763], [5.074, 10.26, 4.321], [9.89, 4.412, 3.672], [3.16, 3.133, 10.708], [9.033, 8.056, 6.218], [5.544, 4.063, 2.343], [9.111, 7.557, 0.382], [6.965, 0.279, 1.972], [9.571, 4.993, 9.719], [7.813, 5.464, 2.318], [2.01, 2.102, 2.138], [4.555, 4.574, 5.716], [4.343, 0.943, 1.882], [1.199, 3.369, 4.41], [3.512, 8.588, 10.281], [10.64, 6.731, 8.374], [3.194, 8.74, 7.089], [8.852, 2.086, 9.723], [1.035, 0.324, 3.363], [3.05, 8.907, 3.465], [1.957, 0.055, 8.279], [9.553, 0.315, 1.927], [9.621, 6.991, 3.377], [2.172, 5.204, 7.558], [3.807, 0.571, 9.964], [10.589, 2.764, 1.359], [5.111, 9.178, 1.569]], "Si": [[9.365, 5.566, 2.685], [5.948, 0.442, 5.385], [3.426, 1.685, 5.71], [4.221, 2.173, 9.851], [2.167, 9.955, 6.922], [7.81, 8.056, 10.365], [7.022, 4.146, 1.776]], "Ta": [[7.246, 10.077, 8.331], [0.282, 4.78, 8.222], [8.842, 8.39, 4.447], [6.298, 4.723, 6.397], [4.709, 7.414, 0.57], [5.127, 8.374, 3.55], [2.204, 9.969, 10.094], [8.183, 3.779, 9.408], [0.454, 0.986, 1.421], [8.125, 1.194, 3.057], [4.829, 7.608, 7.134], [0.944, 3.813, 2.596]]}}, "structure_relaxed_by_dft": {"cubic_cell_side_angstrom": 10.737, "positions_angstrom": {"Hf": [[10.45, 1.572, 8.536], [2.364, 4.618, 5.623], [9.748, 3.387, 5.515], [3.072, 0.189, 3.15], [10.081, 8.541, 7.927], [3.964, 2.981, 1.834], [5.723, 0.155, 0.493], [0.219, 6.781, 10.694], [3.245, 4.73, 9.226], [1.396, 7.71, 3.329], [10.652, 0.192, 4.955]], "O": [[7.78, 4.095, 5.465], [4.661, 7.587, 5.183], [6.456, 7.151, 10.677], [4.396, 6.18, 8.196], [5.448, 2.236, 0.195], [5.734, 8.774, 8.228], [10.543, 1.55, 6.483], [4.852, 1.242, 6.301], [0.735, 8.742, 9.611], [9.674, 1.848, 4.16], [2.058, 10.366, 1.209], [7.245, 9.579, 10.457], [0.985, 3.083, 8.794], [7.875, 2.856, 2.269], [2.592, 2.775, 6.471], [1.875, 6.166, 4.379], [0.622, 9.506, 6.586], [4.304, 3.094, 8.537], [4.666, 6.869, 2.417], [1.343, 7.546, 1.383], [6.848, 10.349, 6.445], [9.182, 10.475, 8.2], [0.038, 8.923, 4.22], [10.575, 5.383, 1.574], [6.342, 0.68, 9.132], [6.491, 6.55, 6.575], [6.795, 4.099, 8.103], [6.86, 1.434, 4.522], [7.02, 8.194, 3.793], [9.427, 3.503, 7.678], [2.625, 4.526, 2.272], [0.244, 4.803, 6.244], [8.736, 10.296, 4.417], [2.498, 0.232, 5.638], [3.629, 1.957, 4.111], [0.568, 0.656, 10.258], [4.025, 5.76, 0.027], [1.417, 5.381, 9.906], [7.175, 4.239, 0.169], [8.203, 8.158, 8.759], [5.059, 10.245, 4.312], [9.885, 4.435, 3.679], [3.157, 3.114, 10.685], [9.035, 8.035, 6.203], [5.541, 4.068, 2.35], [9.107, 7.552, 0.391], [6.951, 0.258, 1.996], [9.569, 4.982, 9.723], [7.816, 5.473, 2.316], [2.011, 2.116, 2.11], [4.535, 4.576, 5.704], [4.342, 0.941, 1.879], [1.186, 3.357, 4.405], [3.494, 8.565, 10.27], [10.612, 6.719, 8.361], [3.186, 8.721, 7.084], [8.86, 2.072, 9.717], [1.041, 0.361, 3.363], [3.028, 8.883, 3.467], [1.968, 0.075, 8.262], [9.545, 0.292, 1.943], [9.659, 7.017, 3.337], [2.167, 5.211, 7.545], [3.803, 0.556, 9.96], [10.55, 2.754, 1.389], [5.087, 9.156, 1.573]], "Si": [[9.372, 5.578, 2.673], [5.932, 0.438, 5.379], [3.412, 1.697, 5.698], [4.227, 2.159, 9.827], [2.167, 9.942, 6.91], [7.796, 8.038, 10.362], [7.021, 4.15, 1.783]], "Ta": [[7.231, 10.063, 8.331], [0.279, 4.779, 8.213], [8.838, 8.392, 4.433], [6.283, 4.726, 6.393], [4.688, 7.383, 0.574], [5.112, 8.351, 3.545], [2.204, 9.968, 10.08], [8.177, 3.766, 9.395], [0.454, 0.984, 1.43], [8.124, 1.188, 3.064], [4.83, 7.59, 7.134], [0.951, 3.821, 2.591]]}}, "run_times": ["melt and quench on the learned potential PET-MAD-S 1.6 (with VASP's single points, to correct its pressure), 6 runs (96 to 103 atoms): 7,653 to 12,889 s each on 4 vCPUs (AMD EPYC).", "r²SCAN+rVV10 relaxation in VASP, 6 runs (96 to 103 atoms): 261 to 675 s each on 16 vCPUs (AMD EPYC, Intel Xeon).", "r²SCAN response to a field in VASP, 4 runs (96 to 103 atoms): 1,162 to 1,988 s each on 16 vCPUs (AMD EPYC, Intel Xeon).", "r²SCAN+rVV10 force constants in VASP, 4 runs (96 to 103 atoms): 448 to 1,617 s each on 16 vCPUs (AMD EPYC, Intel Xeon).", "r²SCAN+rVV10 elastic constants in VASP, 6 runs (96 to 103 atoms): 800 to 1,306 s each on 16 vCPUs (AMD EPYC, Intel Xeon).", "HSE06 levels in VASP, 4 runs (96 to 103 atoms): 211 to 285 s each on 16 vCPUs (AMD EPYC, Intel Xeon).", "r²SCAN optical spectrum in VASP, 4 runs (96 to 103 atoms): 433 to 867 s each on 16 vCPUs (AMD EPYC, Intel Xeon).", "r²SCAN response to a field in VASP (again, by damped steps, as the Born charges had missed their sum rule) (96 atoms): 1,661 s on 16 vCPUs (Intel Xeon)."]}